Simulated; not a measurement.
{"formula": "ScPtIn", "space_group": "P-62m", "property": "phonon-limited electrical resistivity", "method": {"name": "Harmonic phonons and their coupling to the electrons by linear response in r²SCAN, without spin–orbit coupling, and then the Boltzmann equation, whose result our own script scales to the converged plasma energy", "program": "dft", "known_error": "In our tests it gave 0.35 to 1.6 times the measured resistivities of 37 compounds, and typically 0.85 times."}, "notes": ["The mesh of phonons stands for a supercell 14 Å wide. The electrons' smearing of 0.4 eV, with which the phonons were calculated, can hide a weak charge-density wave. For the sums over the Fermi surface, the phonons and their coupling were interpolated onto a much denser mesh.", "The resistivity that is given without an axis is the inverse of the conductivity's mean over directions, the mean free path is a mean too, and the plasma energy a root mean square.", "In our tests on 20 superconductors, λ in r²SCAN was typically 1.5 times the value inferred from experiment."], "caution": "Some of these results are doubtful; see the notes after them.", "values": {"resistivity_300K_microohm_cm": 51, "resistivity_by_axis_300K_microohm_cm": {"a": 72, "c": 32}, "resistivity_rise_300K_percent_per_K": 0.35, "resistivity_77K_microohm_cm": 9.5, "resistivity_of_8nm_wire_along_best_of_three_axes_300K_microohm_cm": 37, "current_weighted_mean_free_path_300K_nm": 3.9, "drude_lifetime_300K_fs": 6.8, "electronic_thermal_conductivity_by_wiedemann_franz_300K_W_per_m_K": 15, "plasma_energy_eV": 3.8, "plasma_energy_by_axis_eV": {"a": 3.1, "c": 4.8}, "root_mean_square_fermi_speed_1e6_m_per_s": 0.35, "states_of_both_spins_at_fermi_level_per_eV_per_atom": 0.84, "electron_phonon_coupling_lambda": 0.69, "transport_electron_phonon_coupling": 0.74, "phonon_energy_below_which_half_of_the_transport_coupling_lies_meV": 11, "phonon_energy_below_which_half_of_the_resistivity_at_77K_lies_meV": 7.6}, "structure": {"cell": {"a": 7.562, "c": 3.527}, "sites": [["Sc", "3f", 0.3994, 0, 0], ["Pt", "1a", 0, 0, 0], ["Pt", "2d", "1/3", "2/3", 0.5], ["In", "3g", 0.7274, 0, 0.5]], "relaxed_in": "r²SCAN", "starting_structure": "a calculated one from the Materials Project"}, "ground_state": {"method": "r²SCAN", "program": "dft", "energy_above_hull_meV_per_atom": 0, "magnetic_order": "none"}, "notes_on_the_results": {"notes": ["The density of states is averaged over much less than 0.1 eV, and a mean over that range differs from it.", "In μΩ cm, the resistivity is 1207 times the transport coupling, λ_tr, over the square of the plasma energy in eV, times 0.97 for how fully 300 K excites the phonons, and times 0.82 for the rest: the current favours the states that scatter least, and the bands change within kT of the Fermi level. The rise with temperature and the value at 77 K are by Ziman's formula, which at 77 K lay 10 to 80% above the full Boltzmann equation in our tests.", "The wire is a square one along c, the best of three directions at right angles, whose walls scatter every electron diffusely. Wires in other directions may differ: in our two tests on cubic metals, they gave up to 7% more in NiAl, and about twice as much in ReO₃.", "The mean free path isn't scaled to the converged plasma energy, and its convergence with the mesh for the Fermi surface wasn't checked. With an eighth of the points on the mesh for the Fermi surface, the resistivity comes out 2% higher, and changes by up to 4% along single directions, and the wire's differs by 3%. The full mesh's density of states is within 3% of the converged one. There were 2 runs, in which the phonons' mesh, the k-points and the Fermi surface's mesh stood for supercells of the following widths. The run at 14, 28 and 85 Å gave this result. At 18, 35 and 106 Å, the Fermi surface wasn't well resolved, and λ was 0.88. No larger mesh was tried, by our limits on a calculation's memory and time. Plainly interpolated, some phonons would be imaginary, and only their correction on a finer mesh of k-points makes them real, so λ is rougher than usual.", "The Fermi level lies on a narrow peak, where the density of states is 37% above its mean over about 0.2 eV either way. The smeared phonons don't feel that peak, and scattering would wash it out, so λ may be too high. Spin fluctuations are left out, and if they are strong here they would add to the resistivity. Spin–orbit coupling is left out, which may matter with Pt.", "The remaining notes are on the crystal's structure and ground state.", "Learned potentials relaxed some other structures of this formula and put them higher, and DFT didn't calculate them, so one may still be lower."]}, "run_times": {"this_property": ["r²SCAN single point, 2 runs (9 atoms): 8 s (63 k-points) and 23 s (686 k-points) on 4 vCPUs (AMD EPYC).", "r²SCAN relaxation (9 atoms, 275 k-points, 6 steps): 34 s on 4 vCPUs (AMD EPYC).", "r²SCAN relaxation (9 atoms, 686 k-points, 5 steps): 15 s on 16 vCPUs (AMD EPYC).", "r²SCAN DFPT electron–phonon coupling with its ground state, Boltzmann resistivity and Eliashberg equations, 2 runs (9 atoms): 9.1 min (128 k-points, 16-point q-mesh, 3,456-point fine k- and q-mesh) and 14 min (360 k-points, 45-point q-mesh, 9,720-point fine k- and q-mesh) on 60 vCPUs.", "Together these used 24 vCPU-hours."]}}